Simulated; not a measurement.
{"formula": "NaInTe", "space_group": "Cmcm", "property": "spin–orbit splittings at the band edges", "method": {"name": "r²SCAN with spin–orbit coupling", "program": "dft", "known_error": "In our tests on 11 semiconductors with no atom heavier than tellurium, r²SCAN's split-off energies were typically 5% under the measured ones (in Carrier and Wei, arXiv:cond-mat/0403409), while its gaps are usually too narrow, and its spin splittings have had only one test against measurement (Sakano et al., arXiv:1205.3005)."}, "notes": ["The bands, and so the gap, were made self-consistent with spin–orbit coupling, with no atom moved.", "The crystal has an inversion, which with time reversal keeps every level twofold, so no band's spins are split.", "Coordinates of k are in the reciprocal axes of the conventional cell."], "caution": "The crystal's structure or ground state is in some doubt; see the notes after the results.", "values": {"r²SCAN_gap_without_the_coupling_eV": 0.14, "r²SCAN_gap_with_the_coupling_eV": 0.11, "valence_top_at": "zone-boundary point k = (0, 1, 0)", "conduction_bottom_at": "Γ", "valence_spin_splitting_meV": 0, "valence_spin_splitting_coefficient_α_eV_Å": 0, "conduction_spin_splitting_meV": 0, "conduction_spin_splitting_coefficient_α_eV_Å": 0}, "structure": {"cell": {"a": 4.196, "b": 17.653, "c": 5.079}, "sites": [["Na", "4c", 0, 0.1717, 0.25], ["In", "4c", 0, 0.966, 0.25], ["Te", "4c", 0, 0.3512, 0.25]], "relaxed_in": "r²SCAN+rVV10", "starting_structure": "a calculated one from the Alexandria database"}, "ground_state": {"method": "r²SCAN+rVV10", "program": "dft", "energy_above_hull_meV_per_atom": 7, "magnetic_order": "none"}, "notes_on_the_results": {"notes": ["Without the coupling, neither edge is a threefold level that lies clear of the other bands, so no split-off energy is given.", "The remaining notes are on the crystal's structure and ground state.", "The crystal's relaxation began in space group P2_1/m with 6 atoms in the primitive cell, and ended within 0.03 Å of the higher symmetry of space group Cmcm.", "In r²SCAN+rVV10, a gap as narrow as this crystal's is often half the real one, or less."]}, "run_times": {"this_property": ["r²SCAN single point, 2 runs (6 atoms): 6 s (60 k-points) and 16 s (216 k-points) on 4 vCPUs (Intel Xeon).", "r²SCAN single point with band energies (6 atoms, 120 k-points, bands at 216 k-points): 4 s on 16 vCPUs (AMD EPYC).", "r²SCAN single point with band energies, 2 runs (6 atoms, 120 k-points): 12 s (bands at 5 k-points) and 16 s (bands at 50 k-points) on 4 vCPUs (Intel Xeon).", "r²SCAN+SOC single point with band energies (6 atoms, 84 k-points, with a search for the band edges over many further k-points): 12 s on 16 vCPUs (Intel Xeon).", "Together these used 7.6 vCPU-minutes."]}}